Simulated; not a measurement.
{"material": "amorphous SiO₂/largely crystalline HfO₂ with an oxide layer of 75% Tc and 25% B", "family": "dipole layers between amorphous silica and largely crystalline hafnia", "design": {"dopant": "B", "codopant": "Tc", "share": 75}, "added_cations_1e14_per_cm2": {"B": 1.81, "Tc": 5.44}, "method": "Learned potentials made this structure. NEP89 quenched the two films, and PET-MAD relaxed them, and then, with every mass set to 25 u, melted the middle of the stack at 5000 K, held it at 3200 K for 4.5 ps, cooled it to 1400 K in 9 ps and then to 100 K, and relaxed it. r²SCAN at 500 eV (PAW, Γ point, dipole correction) then relaxed it for up to 12 steps, towards 0.12 eV/Å. Atoms tagged 0 stayed where the potentials put them, and those tagged 2 moved as one body. The undoped stacks' and crystalline oxides' values were calculated beforehand in the DFT code, with the same PAW files. A threshold shift is the vacuum step of a blank, which is the same stack with a layer of HfO₂, less this stack's. In trials with Tc alone, no chain of bonds joined the silica to the hafnia in 8 of 11 cells. The shift of such a cell is that of two separate faces with the oxide between them, and not of a bonded gate stack.", "check_against_measurements": "This method missed its check: for six elements, differences between mean shifts were 0.32 V off, where 0.25 was allowed and predicting no change gives 0.44. That supports a large change's direction, and not its size. The other quantities are unchecked. No measured shift was compared for B. No measured shift was compared for Tc.", "limits": "There is no silicon channel, gate metal or fixed charge, and the layer was put at the interface by hand. The potentials have no explicit long-range electrostatics. PET-MAD's energies favour large dipoles more than r²SCAN's do, so it probably exaggerates differences between layers. The slab's free faces can set its gap. The melt's height is fixed by an assumed volume for each oxide, which the added thickness mostly repeats.", "note": "This is one small glass. Its step scatters from glass to glass by 0.6 to 1.2 V, depending on the layer, so only the mean of many is a prediction. A state's shares are as the DFT code divides it among the atoms, and another division would give other shares.", "zero_of_the_shifts": "The blank only adds HfO₂ to HfO₂, which should shift nothing, yet its vacuum step lies 0.26 ± 0.05 V from that of the stack with no layer, for an unknown cause. So the zero of these shifts is unsure by about that much, and those from the blank were mostly more negative than the measured ones.", "r2SCAN": {"vacuum_step_hafnia_less_silica_eV": -0.827, "slab_gap_eV": 0.5, "highest_filled_state_shares": {"Si": 0.0, "O": 0.96, "Hf": 0.04, "Tc": 0.0, "B": 0.0}, "lowest_empty_state_shares": {"Si": 0.0, "O": 0.51, "Hf": 0.0, "Tc": 0.48, "B": 0.01}, "threshold_shift_V": -0.717, "largest_force_left_eV_per_angstrom": 0.349, "dopants": {"B": {"effective_coordination_number": 2.84, "oxygen_bond_angstrom": 1.361, "share_of_its_oxygens_on_Si": 0.0, "share_of_its_oxygens_on_Hf": 0.67}, "Tc": {"effective_coordination_number": 3.86, "oxygen_bond_angstrom": 1.714, "share_of_its_oxygens_on_Si": 0.0, "share_of_its_oxygens_on_Hf": 0.38}}, "Si_O_Si_bridges": 47, "oxygens_on_one_Si": 2, "O_O_bonds": 0}, "structure_from_the_learned_potentials": {"cell_angstrom": [10.5, 10.5, 31.0], "elements": "Si O Si Si Si O O O O Si O O Si O O O O O Si O O Si O O Si Si O Si O Si O O O O Si O O Si O Si O O O Si Si O Si Si Si O Si O O O Si O O O O O O O O Si O O O O O Si O O Hf O Hf O O O O O O Hf O O O Hf Hf O Hf O O Hf Hf Hf O O Hf O Hf O O Hf Hf Hf O Hf O O O Hf O O Hf Hf Hf O O O O O O Hf O O Hf O O O O O O O O O O Hf O O Hf Hf O O O O O O O O Tc O O O O B B O O O O O Tc O O Tc Tc Tc Tc O O O O O O O O O", "tags": "00001001110001000001110011011001110110111000011011000011100110111100100022121212221221212222211121112112212222112212212112211122222111111211111111111111111111111111111111111111", "positions_angstrom": [[8.664, 9.329, 6.055], [10.185, 8.838, 5.994], [7.684, 6.596, 5.908], [7.259, 2.282, 8.334], [8.897, 8.51, 10.946], [2.057, 10.131, 5.976], [5.978, 1.662, 7.54], [2.649, 5.295, 10.771], [3.754, 7.506, 11.639], [2.753, 2.354, 8.951], [9.453, 3.037, 5.061], [3.985, 9.291, 7.451], [4.941, 5.082, 6.081], [10.403, 0.139, 9.25], [10.035, 4.465, 7.31], [1.264, 8.725, 8.04], [8.048, 9.364, 7.575], [1.68, 3.224, 8.107], [7.469, 8.053, 8.374], [3.308, 9.893, 12.602], [3.565, 7.256, 9.13], [1.859, 10.117, 13.368], [6.226, 5.941, 5.565], [8.746, 0.332, 5.444], [5.232, 4.367, 9.027], [3.801, 6.364, 10.473], [8.416, 2.32, 7.218], [9.237, 0.787, 10.216], [4.117, 3.196, 9.194], [5.539, 1.998, 5.994], [4.389, 0.881, 5.724], [0.589, 6.3, 12.063], [10.27, 8.2, 10.129], [7.92, 1.403, 9.513], [3.386, 0.126, 6.765], [2.123, 1.941, 10.392], [0.37, 4.933, 9.734], [2.026, 5.938, 5.928], [8.708, 10.097, 11.176], [3.436, 9.074, 11.222], [6.711, 3.687, 8.947], [6.88, 1.986, 5.071], [7.811, 8.13, 5.306], [4.512, 8.522, 8.752], [0.859, 4.606, 8.224], [10.009, 1.913, 11.062], [1.028, 2.118, 11.591], [1.22, 8.806, 6.418], [1.106, 5.077, 11.181], [5.127, 5.44, 10.254], [9.922, 4.499, 5.681], [8.8, 5.603, 5.286], [1.813, 5.718, 7.529], [5.887, 7.891, 8.234], [0.005, 7.512, 12.979], [1.003, 3.694, 12.036], [8.881, 1.42, 13.958], [4.932, 5.23, 7.684], [3.539, 5.602, 5.463], [2.052, 9.395, 10.419], [1.336, 1.078, 12.803], [0.9, 5.006, 5.165], [4.599, 9.439, 10.113], [0.776, 9.266, 9.454], [7.739, 7.982, 9.958], [9.687, 4.092, 14.549], [4.967, 3.49, 5.77], [1.839, 7.519, 5.675], [4.436, 2.654, 15.235], [8.409, 1.913, 5.647], [7.998, 6.759, 7.522], [3.024, 1.074, 8.009], [6.272, 5.162, 24.413], [7.384, 3.412, 24.123], [5.324, 10.342, 21.678], [10.105, 10.41, 23.925], [6.341, 5.814, 17.322], [7.714, 1.663, 25.937], [1.387, 6.628, 16.853], [4.905, 1.66, 25.889], [10.104, 3.405, 23.921], [3.608, 10.409, 25.512], [5.48, 0.539, 16.832], [2.136, 10.409, 24.12], [7.385, 10.414, 24.123], [2.156, 8.563, 16.372], [1.02, 1.659, 24.402], [8.881, 7.114, 21.262], [1.022, 8.659, 24.405], [2.463, 8.66, 25.934], [2.463, 1.662, 25.928], [8.86, 3.409, 25.51], [1.022, 5.158, 24.403], [0.286, 6.876, 21.483], [8.946, 3.118, 21.261], [5.117, 6.854, 20.01], [6.273, 8.664, 24.411], [6.11, 1.83, 22.224], [1.632, 5.723, 18.695], [0.796, 5.208, 22.389], [4.856, 10.412, 23.929], [6.936, 6.88, 21.24], [0.503, 5.34, 15.438], [8.859, 10.412, 25.512], [7.716, 5.16, 25.939], [3.78, 8.402, 19.734], [10.157, 1.66, 25.881], [4.906, 5.161, 25.888], [2.134, 6.909, 24.121], [6.269, 1.663, 24.412], [3.608, 1.125, 21.704], [6.504, 5.228, 22.367], [3.608, 6.908, 25.513], [3.606, 3.409, 25.512], [1.932, 10.353, 21.746], [10.103, 6.908, 23.921], [4.906, 8.659, 25.884], [8.628, 3.184, 18.242], [2.463, 5.159, 25.934], [3.6, 3.464, 12.759], [1.822, 10.001, 19.75], [8.862, 6.91, 25.513], [7.716, 8.666, 25.938], [0.994, 1.608, 22.248], [0.404, 3.454, 21.454], [0.24, 5.095, 19.98], [4.855, 6.91, 23.928], [10.158, 5.158, 25.878], [4.855, 3.41, 23.929], [2.135, 3.411, 24.116], [10.158, 8.655, 25.881], [1.831, 7.24, 19.996], [0.916, 8.675, 22.248], [6.31, 8.611, 22.195], [7.984, 0.074, 17.968], [3.961, 3.018, 21.943], [1.849, 3.473, 15.154], [7.384, 6.913, 24.128], [7.11, 3.567, 21.433], [5.374, 5.027, 18.984], [3.438, 5.09, 18.548], [7.23, 5.993, 14.638], [2.304, 5.636, 14.226], [3.15, 1.777, 17.54], [10.314, 1.576, 16.891], [10.01, 9.631, 19.675], [9.17, 5.783, 16.602], [3.572, 9.13, 21.673], [7.587, 6.422, 16.215], [2.01, 10.027, 14.964], [7.477, 8.216, 19.331], [7.26, 2.938, 15.577], [5.552, 3.17, 17.858], [0.769, 9.67, 18.943], [3.438, 6.338, 14.728], [9.006, 7.787, 12.379], [7.64, 8.094, 16.298], [0.765, 9.356, 17.667], [4.436, 5.356, 14.874], [7.161, 5.119, 20.004], [3.337, 3.9, 14.333], [0.856, 8.898, 12.89], [0.424, 2.255, 19.517], [4.682, 2.005, 16.892], [8.22, 9.759, 19.4], [8.29, 2.97, 14.222], [10.244, 2.803, 18.021], [3.446, 8.568, 17.798], [3.428, 7.582, 15.099], [7.407, 3.443, 12.871], [5.135, 9.857, 19.79], [2.43, 3.677, 21.065], [10.46, 7.012, 14.504], [7.56, 0.165, 20.682], [5.185, 3.573, 20.487], [0.66, 4.204, 17.349]]}, "structure_after_r2SCAN": {"cell_angstrom": [10.5, 10.5, 31.0], "elements": "Si O Si Si Si O O O O Si O O Si O O O O O Si O O Si O O Si Si O Si O Si O O O O Si O O Si O Si O O O Si Si O Si Si Si O Si O O O Si O O O O O O O O Si O O O O O Si O O Hf O Hf O O O O O O Hf O O O Hf Hf O Hf O O Hf Hf Hf O O Hf O Hf O O Hf Hf Hf O Hf O O O Hf O O Hf Hf Hf O O O O O O Hf O O Hf O O O O O O O O O O Hf O O Hf Hf O O O O O O O O Tc O O O O B B O O O O O Tc O O Tc Tc Tc Tc O O O O O O O O O", "tags": "00001001110001000001110011011001110110111000011011000011100110111100100022121212221221212222211121112112212222112212212112211122222111111211111111111111111111111111111111111111", "positions_angstrom": [[8.664, 9.329, 6.055], [10.185, 8.838, 5.994], [7.684, 6.596, 5.908], [7.259, 2.282, 8.334], [8.929, 8.517, 10.94], [2.057, 10.131, 5.976], [5.978, 1.662, 7.54], [2.686, 5.298, 10.818], [3.772, 7.533, 11.634], [2.764, 2.361, 8.939], [9.453, 3.037, 5.061], [3.985, 9.291, 7.451], [4.941, 5.082, 6.081], [10.411, 0.144, 9.243], [10.035, 4.465, 7.31], [1.264, 8.725, 8.04], [8.048, 9.364, 7.575], [1.68, 3.224, 8.107], [7.469, 8.053, 8.374], [3.377, 9.953, 12.558], [3.565, 7.259, 9.141], [1.936, 10.161, 13.332], [6.226, 5.941, 5.565], [8.746, 0.332, 5.444], [5.239, 4.374, 9.024], [3.823, 6.374, 10.484], [8.416, 2.32, 7.218], [9.248, 0.796, 10.206], [4.124, 3.202, 9.192], [5.539, 1.998, 5.994], [4.389, 0.881, 5.724], [0.673, 6.304, 12.132], [10.315, 8.212, 10.151], [7.921, 1.403, 9.515], [3.386, 0.126, 6.765], [2.136, 1.956, 10.381], [0.405, 4.957, 9.747], [2.026, 5.938, 5.928], [8.731, 10.103, 11.171], [3.472, 9.1, 11.198], [6.715, 3.688, 8.949], [6.88, 1.986, 5.071], [7.811, 8.13, 5.306], [4.512, 8.522, 8.752], [0.859, 4.606, 8.224], [10.02, 1.923, 11.053], [1.043, 2.133, 11.571], [1.22, 8.806, 6.418], [1.135, 5.086, 11.197], [5.145, 5.446, 10.255], [9.922, 4.499, 5.681], [8.8, 5.603, 5.286], [1.813, 5.718, 7.529], [5.887, 7.891, 8.234], [0.081, 7.566, 12.966], [1.019, 3.7, 12.045], [9.247, 1.48, 14.242], [4.932, 5.23, 7.684], [3.539, 5.602, 5.463], [2.089, 9.427, 10.397], [1.363, 1.094, 12.773], [0.9, 5.006, 5.165], [4.634, 9.452, 10.095], [0.799, 9.283, 9.45], [7.774, 7.981, 9.954], [9.923, 4.101, 15.126], [4.967, 3.49, 5.77], [1.839, 7.519, 5.675], [4.901, 2.794, 15.172], [8.409, 1.913, 5.647], [7.998, 6.759, 7.522], [3.024, 1.074, 8.009], [6.652, 5.73, 24.247], [7.763, 3.98, 23.956], [5.656, 10.901, 21.515], [10.484, 10.978, 23.759], [6.271, 6.352, 17.143], [8.094, 2.231, 25.77], [1.46, 6.914, 17.133], [5.285, 2.227, 25.722], [10.484, 3.973, 23.754], [3.987, 10.977, 25.345], [6.138, 0.873, 17.046], [2.515, 10.976, 23.953], [7.765, 10.982, 23.957], [2.339, 8.723, 16.4], [1.4, 2.227, 24.236], [9.164, 7.674, 21.144], [1.402, 9.227, 24.238], [2.843, 9.228, 25.768], [2.842, 2.23, 25.761], [9.239, 3.977, 25.343], [1.401, 5.726, 24.236], [0.554, 7.455, 21.482], [9.134, 3.533, 21.18], [5.343, 7.339, 19.938], [6.652, 9.231, 24.245], [6.503, 2.281, 22.06], [1.965, 5.883, 18.955], [1.178, 5.741, 22.246], [5.236, 10.98, 23.762], [7.231, 7.414, 21.094], [0.419, 5.782, 15.841], [9.239, 10.98, 25.345], [8.096, 5.728, 25.772], [4.029, 8.909, 19.646], [10.537, 2.228, 25.715], [5.286, 5.729, 25.721], [2.514, 7.477, 23.954], [6.649, 2.23, 24.246], [3.942, 1.718, 21.425], [6.891, 5.806, 22.229], [3.988, 7.476, 25.346], [3.985, 3.977, 25.345], [2.285, 10.91, 21.616], [10.482, 7.476, 23.755], [5.285, 9.227, 25.718], [8.93, 3.328, 18.108], [2.842, 5.727, 25.767], [3.582, 3.299, 12.809], [2.168, 10.361, 19.629], [9.241, 7.478, 25.346], [8.095, 9.234, 25.772], [1.499, 2.28, 22.116], [0.51, 4.01, 21.402], [0.282, 5.508, 19.955], [5.234, 7.478, 23.762], [10.537, 5.726, 25.711], [5.234, 3.978, 23.763], [2.514, 3.979, 23.95], [10.537, 9.223, 25.714], [2.178, 7.554, 20.028], [1.25, 9.25, 22.11], [6.666, 9.176, 22.014], [8.6, 0.308, 17.686], [3.886, 3.615, 21.8], [2.227, 2.813, 15.076], [7.764, 7.481, 23.962], [7.305, 4.075, 21.343], [5.557, 5.552, 18.967], [3.746, 5.35, 18.267], [7.342, 6.201, 14.582], [2.229, 5.269, 14.743], [3.833, 2.105, 17.535], [10.798, 1.722, 16.95], [10.35, 9.978, 19.683], [9.1, 6.279, 16.762], [3.886, 9.703, 21.599], [7.572, 6.865, 16.096], [2.149, 10.09, 14.919], [7.764, 8.624, 19.142], [7.395, 2.916, 15.714], [6.074, 3.548, 17.96], [1.07, 9.982, 18.902], [3.329, 6.173, 14.829], [9.075, 7.815, 12.386], [7.581, 8.531, 15.968], [1.001, 9.608, 17.645], [4.426, 5.346, 14.633], [7.409, 5.573, 19.845], [3.491, 3.689, 14.414], [0.951, 8.929, 12.859], [0.657, 2.554, 19.567], [5.378, 2.348, 16.938], [8.601, 10.122, 19.197], [8.626, 3.01, 14.523], [10.568, 2.994, 18.004], [3.746, 8.871, 17.672], [3.245, 7.451, 15.054], [7.979, 3.589, 13.096], [5.372, 10.348, 19.641], [2.558, 4.352, 20.587], [10.532, 7.151, 14.525], [7.852, 0.663, 20.304], [5.285, 4.222, 20.558], [1.015, 4.421, 17.437]]}, "run_times": ["melt and quench of 2 cells with the learned potential PET-MAD, 64 runs (176 atoms): 3,810 to 7,221 s each on 4 vCPUs (AMD EPYC).", "r²SCAN relaxation, 127 runs (176 atoms): 197 to 989 s each on 16 vCPUs (AMD EPYC, Intel Xeon).", "HSE06 single point, 3 runs (176 atoms): 1,290 to 1,454 s each on 16 vCPUs (AMD EPYC, Intel Xeon)."]}